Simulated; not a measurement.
{"material": "amorphous Si₀.₈Nb₀.₂O₂.₁ on GaN", "family": "amorphous insulators on GaN and silicon carbide", "design": {"channel": "GaN", "host": "Si", "guest": "Nb", "share": 0.2, "nitrogen": 0}, "what": "one cell of amorphous Si₀.₈Nb₀.₂O₂.₁", "formula": "Nb8O84Si32", "method": "Quenched from the melt with the learned potential PET-MAD, which also gave the vibrations, and relaxed with its cell in r²SCAN (our DFT code). The gap with vibrations is from one snapshot, so its difference from the gap at rest is noisy. A gap is at Γ. It passes over one filled level for every 20 anions, and up to as many empty ones that are spread over fewer than ten atoms. The optical permittivity is from r²SCAN in VASP.", "check_against_measurements": {"summary": "Barriers for holes were compared with 18 photoemission values from three groups, mostly of simple oxides on GaN. A change of insulator within one group's values was 0.63 eV off, against 1.03 eV for predicting no change, but among the metal oxides alone it was hardly better than predicting no change. Barriers for electrons failed the same check (1.6 eV off, no better than no change), and oxynitrides, the interface's own dipole and the other properties are unchecked.", "properties": {"barrier for holes": {"bar": "missed, with an error in a change of 0.63 eV, where 0.5 was allowed and predicting no change gives 1.03", "least_change_taken_as_resolved": "0.65 eV"}}, "failed": {"barrier for electrons": "an error in a change of 1.63 eV, against a bar of 0.50 and 1.60 for predicting no change"}}, "known_limit": "Against 12 measured cases on GaN and SiC, ten of this method's conduction edges were within about 0.8 eV, as often high as low. MgO's was about 3 eV too low, and that of an oxide of Al and Ti 1.5 eV too high. So a change in the barrier for electrons between insulators was no better than predicting none.", "caveats": ["By our own rule, a cell is partly crystallised if its cations' strongest Bragg peak is over half a perfect crystal's. Glassy ones have 0.15 to 0.4 of it, and some lie between.", "The hybrid's gaps of these glasses can miss those of real films by about 2 eV either way. Silica's is 9.9 eV against a measured 8.9 (Afanas'ev and Stesmans, 2000), and MgO's barriers on GaN are 2.3 eV for holes and 0.1 for electrons, against a measured 1.2 and 2.8 (Supardan and colleagues, 2019)."], "quench_ps": 13.8, "partly_crystallised": false, "density_g_cm3": 2.607, "optical_permittivity_zz": 2.47, "gap_ev": {"r2scan": 4.638, "hse06": 5.592, "dielectric_dependent_pbe0": 7.887, "dielectric_dependent_pbe0_with_vibrations": 7.846}, "cations": {"Nb": {"anions_around": 5.0, "median_bond_angstrom": 1.92}, "Si": {"anions_around": 4.0, "median_bond_angstrom": 1.619}}, "largest_force_left_ev_angstrom": 0.024, "structure_from_learned_potential": {"lattice_angstrom": [[12.335, 0.0, 0.0], [0.0, 12.335, 0.0], [0.0, 0.0, 12.335]], "sites_fractional": [["O", 0.6772, 0.6848, 0.7924], ["O", 0.3697, 0.7976, 0.3688], ["O", 0.8511, 0.0093, 0.9466], ["O", 0.9135, 0.4664, 0.2507], ["Si", 0.7466, 0.3573, 0.0629], ["O", 0.5218, 0.5992, 0.4282], ["O", 0.8789, 0.0588, 0.7357], ["Si", 0.5876, 0.2166, 0.7198], ["Si", 0.7335, 0.9572, 0.4568], ["O", 0.9777, 0.4852, 0.8859], ["O", 0.0851, 0.0471, 0.2901], ["O", 0.7972, 0.4795, 0.7762], ["Si", 0.6262, 0.5233, 0.4063], ["Nb", 0.9142, 0.755, 0.5129], ["O", 0.0342, 0.2416, 0.4456], ["Si", 0.2531, 0.7223, 0.696], ["O", 0.0265, 0.0165, 0.0718], ["O", 0.3387, 0.7206, 0.1687], ["O", 0.9162, 0.4196, 0.5258], ["Si", 0.0189, 0.7957, 0.7563], ["O", 0.6842, 0.5676, 0.2948], ["O", 0.1526, 0.0924, 0.8204], ["O", 0.6108, 0.6693, 0.1236], ["Si", 0.8645, 0.9613, 0.8247], ["O", 0.5357, 0.1622, 0.8283], ["O", 0.927, 0.6809, 0.2149], ["Nb", 0.1637, 0.0337, 0.138], ["O", 0.9338, 0.2964, 0.7925], ["O", 0.9086, 0.8392, 0.07], ["O", 0.3478, 0.9707, 0.8426], ["O", 0.5801, 0.3473, 0.7362], ["Si", 0.5318, 0.4259, 0.8326], ["Si", 0.4227, 0.8969, 0.7642], ["O", 0.3174, 0.1678, 0.6436], ["O", 0.2494, 0.2017, 0.3661], ["O", 0.8095, 0.3034, 0.1638], ["Nb", 0.1042, 0.1904, 0.3144], ["Si", 0.5787, 0.1913, 0.1172], ["O", 0.6897, 0.8692, 0.173], ["O", 0.1861, 0.3974, 0.3399], ["Si", 0.7259, 0.5722, 0.8438], ["O", 0.6599, 0.8078, 0.9695], ["Si", 0.3484, 0.5091, 0.7052], ["O", 0.4509, 0.5166, 0.7859], ["O", 0.7824, 0.0392, 0.5456], ["O", 0.3879, 0.5418, 0.5839], ["Si", 0.7171, 0.9936, 0.2079], ["O", 0.1399, 0.2747, 0.6607], ["Si", 0.4172, 0.0944, 0.6003], ["O", 0.7164, 0.513, 0.5021], ["Si", 0.6588, 0.8093, 0.8383], ["O", 0.2966, 0.3388, 0.5151], ["Si", 0.2676, 0.2901, 0.6324], ["Si", 0.8935, 0.3366, 0.2559], ["O", 0.006, 0.6486, 0.0223], ["O", 0.6326, 0.0795, 0.1564], ["O", 0.5223, 0.1722, 0.6138], ["O", 0.262, 0.7149, 0.5647], ["O", 0.2884, 0.5847, 0.3714], ["Si", 0.2662, 0.0649, 0.8838], ["Si", 0.9191, 0.2935, 0.4844], ["O", 0.7288, 0.009, 0.3372], ["O", 0.8012, 0.8456, 0.4569], ["O", 0.7102, 0.1775, 0.7028], ["O", 0.5214, 0.4767, 0.1927], ["Si", 0.8457, 0.53, 0.5157], ["O", 0.0052, 0.274, 0.231], ["O", 0.1476, 0.7878, 0.7378], ["O", 0.2048, 0.5337, 0.1736], ["O", 0.9585, 0.8218, 0.6434], ["O", 0.494, 0.8488, 0.1027], ["O", 0.8147, 0.6149, 0.9331], ["O", 0.6111, 0.9336, 0.4974], ["Si", 0.9512, 0.5822, 0.2972], ["Si", 0.631, 0.5507, 0.1751], ["Si", 0.9049, 0.9713, 0.0606], ["O", 0.1075, 0.7807, 0.137], ["O", 0.4702, 0.3451, 0.9169], ["O", 0.2462, 0.6582, 0.9626], ["O", 0.477, 0.1641, 0.0386], ["O", 0.8806, 0.6048, 0.4069], ["O", 0.7093, 0.4776, 0.0993], ["O", 0.6521, 0.2696, 0.0408], ["Nb", 0.3947, 0.855, 0.2224], ["Si", 0.9834, 0.7425, 0.1138], ["O", 0.8782, 0.2185, 0.5826], ["Si", 0.8813, 0.4029, 0.8481], ["Si", 0.2866, 0.3254, 0.3867], ["O", 0.7592, 0.886, 0.7967], ["O", 0.3325, 0.1784, 0.8883], ["O", 0.3579, 0.7868, 0.7412], ["O", 0.235, 0.0243, 0.0041], ["O", 0.3125, 0.3822, 0.7136], ["O", 0.0274, 0.7696, 0.4343], ["O", 0.4648, 0.7777, 0.54], ["O", 0.5047, 0.9279, 0.3075], ["O", 0.076, 0.5772, 0.3326], ["O", 0.4003, 0.0453, 0.4791], ["O", 0.8352, 0.0212, 0.1581], ["O", 0.879, 0.6218, 0.6005], ["Si", 0.454, 0.2141, 0.9193], ["Nb", 0.3804, 0.6552, 0.4785], ["Nb", 0.0795, 0.2324, 0.7965], ["O", 0.9785, 0.685, 0.8119], ["Si", 0.9459, 0.6094, 0.912], ["O", 0.1396, 0.3099, 0.8916], ["O", 0.256, 0.5966, 0.7379], ["O", 0.6261, 0.4986, 0.8894], ["O", 0.1826, 0.1753, 0.1629], ["O", 0.8182, 0.3621, 0.9553], ["O", 0.9788, 0.8955, 0.8321], ["O", 0.5435, 0.2599, 0.2227], ["Si", 0.615, 0.7974, 0.0916], ["Nb", 0.4682, 0.9047, 0.4567], ["O", 0.2826, 0.9515, 0.2051], ["O", 0.5882, 0.3992, 0.3798], ["Nb", 0.2161, 0.669, 0.0973], ["Si", 0.1923, 0.5251, 0.305], ["Si", 0.8112, 0.1228, 0.6412], ["Si", 0.5113, 0.374, 0.2765], ["O", 0.4365, 0.9766, 0.6589], ["O", 0.3897, 0.3626, 0.3199], ["O", 0.5439, 0.8627, 0.8021], ["O", 0.8466, 0.2978, 0.3734]]}, "structure_after_r2scan": {"lattice_angstrom": [[12.562, 0.228, 0.057], [0.228, 11.831, 0.138], [0.057, 0.138, 12.803]], "sites_fractional": [["O", 0.6848, 0.6896, 0.8002], ["O", 0.3812, 0.7985, 0.3622], ["O", 0.8573, 0.0256, 0.9386], ["O", 0.8931, 0.4735, 0.2528], ["Si", 0.7469, 0.3496, 0.0668], ["O", 0.5089, 0.5955, 0.419], ["O", 0.8719, 0.0476, 0.7211], ["Si", 0.5909, 0.2206, 0.724], ["Si", 0.7443, 0.9547, 0.4454], ["O", 0.9745, 0.4707, 0.9043], ["O", 0.0867, 0.0497, 0.2837], ["O", 0.8024, 0.4741, 0.7894], ["Si", 0.6144, 0.5183, 0.3953], ["Nb", 0.9218, 0.7475, 0.5261], ["O", 0.0304, 0.2339, 0.442], ["Si", 0.2524, 0.7279, 0.6938], ["O", 0.0223, 0.0343, 0.0716], ["O", 0.3457, 0.7258, 0.1664], ["O", 0.9065, 0.4173, 0.5092], ["Si", 0.0179, 0.789, 0.7634], ["O", 0.6711, 0.5659, 0.2881], ["O", 0.1644, 0.0969, 0.8188], ["O", 0.6007, 0.67, 0.1197], ["Si", 0.861, 0.9656, 0.8246], ["O", 0.5461, 0.162, 0.8313], ["O", 0.9242, 0.6946, 0.2154], ["Nb", 0.159, 0.0464, 0.1348], ["O", 0.9415, 0.2865, 0.8011], ["O", 0.9161, 0.8465, 0.0584], ["O", 0.3458, 0.9602, 0.8582], ["O", 0.5854, 0.3559, 0.7408], ["Si", 0.5351, 0.434, 0.8341], ["Si", 0.4217, 0.8939, 0.7753], ["O", 0.3185, 0.1626, 0.6349], ["O", 0.2511, 0.1935, 0.3695], ["O", 0.8137, 0.2968, 0.1644], ["Nb", 0.1077, 0.1954, 0.3158], ["Si", 0.5719, 0.187, 0.1157], ["O", 0.6932, 0.8603, 0.1754], ["O", 0.1818, 0.3934, 0.3474], ["Si", 0.7306, 0.5712, 0.852], ["O", 0.661, 0.8143, 0.976], ["Si", 0.3564, 0.5107, 0.7019], ["O", 0.4522, 0.5256, 0.7829], ["O", 0.7569, 0.0429, 0.5394], ["O", 0.3928, 0.5462, 0.5837], ["Si", 0.7205, 0.9897, 0.2042], ["O", 0.148, 0.2875, 0.6547], ["Si", 0.4286, 0.094, 0.6092], ["O", 0.7056, 0.5087, 0.4847], ["Si", 0.6584, 0.8141, 0.8497], ["O", 0.3017, 0.3409, 0.5104], ["Si", 0.2738, 0.2929, 0.6258], ["Si", 0.8886, 0.3366, 0.2556], ["O", 0.999, 0.6398, 0.0316], ["O", 0.6278, 0.0713, 0.1559], ["O", 0.5219, 0.1822, 0.6251], ["O", 0.2635, 0.7265, 0.5667], ["O", 0.2697, 0.59, 0.3831], ["Si", 0.2713, 0.0689, 0.8883], ["Si", 0.9133, 0.2856, 0.4748], ["O", 0.7363, 0.0086, 0.3282], ["O", 0.8428, 0.8643, 0.4505], ["O", 0.711, 0.1809, 0.699], ["O", 0.5163, 0.4746, 0.1892], ["Si", 0.8302, 0.5304, 0.5015], ["O", 0.0073, 0.2858, 0.2366], ["O", 0.1435, 0.7897, 0.7359], ["O", 0.2088, 0.5349, 0.1885], ["O", 0.9485, 0.8059, 0.6585], ["O", 0.4968, 0.8644, 0.1049], ["O", 0.8159, 0.6139, 0.9379], ["O", 0.6321, 0.8941, 0.4694], ["Si", 0.9392, 0.5884, 0.296], ["Si", 0.6239, 0.5475, 0.172], ["Si", 0.9064, 0.9843, 0.0515], ["O", 0.1059, 0.7781, 0.1345], ["O", 0.4739, 0.3503, 0.915], ["O", 0.2469, 0.6454, 0.9762], ["O", 0.4797, 0.161, 0.0329], ["O", 0.8714, 0.6155, 0.4033], ["O", 0.7058, 0.4754, 0.099], ["O", 0.6505, 0.267, 0.0501], ["Nb", 0.3967, 0.864, 0.219], ["Si", 0.9839, 0.7437, 0.1118], ["O", 0.8739, 0.2103, 0.5725], ["Si", 0.883, 0.391, 0.8608], ["Si", 0.2871, 0.321, 0.3885], ["O", 0.7524, 0.8965, 0.8096], ["O", 0.3431, 0.1799, 0.8828], ["O", 0.3551, 0.7888, 0.739], ["O", 0.2313, 0.0417, 0.0059], ["O", 0.328, 0.3779, 0.7049], ["O", 0.0472, 0.7303, 0.4758], ["O", 0.4594, 0.7803, 0.5349], ["O", 0.5003, 0.9422, 0.2986], ["O", 0.0619, 0.5728, 0.3272], ["O", 0.4316, 0.0425, 0.4921], ["O", 0.8296, 0.0242, 0.1457], ["O", 0.8541, 0.615, 0.5931], ["Si", 0.4606, 0.2141, 0.9166], ["Nb", 0.3719, 0.6588, 0.4766], ["Nb", 0.0925, 0.2421, 0.7886], ["O", 0.9896, 0.6742, 0.8258], ["Si", 0.9459, 0.6022, 0.924], ["O", 0.1523, 0.325, 0.8737], ["O", 0.2574, 0.5956, 0.7324], ["O", 0.6266, 0.5028, 0.8916], ["O", 0.181, 0.1897, 0.1665], ["O", 0.8156, 0.3465, 0.9608], ["O", 0.9737, 0.8933, 0.8333], ["O", 0.5265, 0.2508, 0.2174], ["Si", 0.6142, 0.8029, 0.093], ["Nb", 0.485, 0.9004, 0.4435], ["O", 0.2785, 0.9576, 0.1991], ["O", 0.5808, 0.3895, 0.3694], ["Nb", 0.2244, 0.6691, 0.1057], ["Si", 0.1831, 0.5277, 0.3134], ["Si", 0.8031, 0.1177, 0.6321], ["Si", 0.5019, 0.3693, 0.2725], ["O", 0.4444, 0.9831, 0.6816], ["O", 0.383, 0.3648, 0.3185], ["O", 0.5388, 0.8547, 0.8167], ["O", 0.8437, 0.2873, 0.3673]]}, "run_times": ["r²SCAN and HSE06 on the channel's crystal in our DFT code (4 atoms): 11 s on 16 vCPUs (Intel Xeon).", "melt, quench and vibrations of the glass with PET-MAD, 6 runs (124 atoms): 2,899 to 3,081 s each on 4 vCPUs (AMD EPYC).", "r²SCAN relaxation of the glass in our DFT code, 6 runs (124 atoms): 140 to 520 s each on 16 vCPUs (AMD EPYC, Intel Xeon).", "levels of the glass in our DFT code, once with HSE06 and twice with dielectric-dependent PBE0, 6 runs (124 atoms): 265 to 949 s each on 16 vCPUs (AMD EPYC, Intel Xeon).", "melt and quench of the insulator on the channel with PET-MAD, 10 runs (301 atoms): 733 to 3,755 s each on 16 vCPUs (AMD EPYC, Intel Xeon).", "r²SCAN relaxation of the stack in our DFT code, 10 runs (391 atoms): 423 to 1,255 s each on 16 vCPUs (AMD EPYC, Intel Xeon)."]}